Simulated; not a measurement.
{"formula": "Mg2ZnAs2", "space_group": "P3m1", "property": "lattice thermal conductivity", "of": {"temperature_K": 600}, "method": {"name": "the phonons' Boltzmann equation with three-phonon, four-phonon and isotope scattering, and wave-like tunnelling between branches, on forces from r²SCAN", "program": "The DFT code, phono3py 4.13 and FourPhonon 1.3, with our own scripts for the force constants", "known_error": "In our tests near 300 K, some in PBEsol, crystals that were too anharmonic for this method or had imaginary modes came out at 0.3 to 4 times the measured value."}, "notes": ["Mg and Zn are ordered here on sites with like surroundings, over which a real sample may mix them at random. The conductivity is the ordered model's. Scattering by disorder is left out, so the disordered alloy's may be several times lower, above all where it mixes unlike masses.", "An element's sites are numbered in the order in which the structure lists them.", "Wavevectors q are in the reciprocal axes of the conventional cell."], "caution": "Some of these results are doubtful; see the notes after them.", "structure": {"cell": {"a": 4.142, "c": 6.735}, "sites": [["Mg", "1a", 0, 0, 0], ["Mg", "1b", "1/3", "2/3", 0.3626], ["Zn", "1c", "2/3", "1/3", 0.7362], ["As", "1a", 0, 0, 0.6083], ["As", "1c", "2/3", "1/3", 0.1384]], "relaxed_in": "r²SCAN", "starting_structure": "a calculated one from the Materials Project"}, "values": {"conductivity_W_per_m_K": null}, "ground_state": {"method": "r²SCAN", "program": "dft", "energy_above_hull_meV_per_atom": 9, "magnetic_order": "none"}, "notes_on_the_results": {"notes": ["The conductivity isn't settled, since in displacements as large as thermal motion's at 600 K the cubic forces are 31.5% of the harmonic ones, and we trust force constants of the lattice at rest only up to 30%. The fitted force constants give no imaginary phonon.", "Its phonons' widths are on average 10.3% of their frequencies, where we trust this perturbation theory only up to 8%. Without four-phonon scattering, whose calculated rates are unsure once they are so high, the mean width would be 6.2%. The solution itself came to 0.98 W/(m K), as a mean over directions. That and the figures below may be far off, and count as no values. In our tests, crystals that were too anharmonic mostly came out at 0.4 to 0.9 times their measured conductivities, but CuI at 4 times. The force constants were fitted to the forces in 166 randomly displaced supercells, with Born charges found by perturbation theory with r²SCAN.", "By direction, the solution came to 1.12 W/(m K) in the plane of a and b, and 0.71 along c.", "The heat capacity is 2.04 MJ/(m³ K). In displacements as large as classical thermal motion's, the cubic forces are 31% of the harmonic ones. The strongest bonds set that figure, which says little of a loosely held atom. Over all the modes, most of which carry little heat, the phonons' widths are on average 10.3% of their frequencies, and would be 6.2% without four-phonon scattering. Four-phonon collisions make 21% of the scattering of those that carry the heat.", "Half of the heat is carried by phonons below 57 cm⁻¹, and nine tenths below 124, in a spectrum that reaches 323 and whose widest gap runs from 264 to 283. Half is carried by free paths of over 4.2 nm, in modes that hold 1.2% of the heat capacity. Half is carried by phonons that are faster than 2.4 km/s, and half by those that live longer than 1.8 ps. These medians follow whichever modes still carry the heat, so more scattering can raise them.", "By frequency, in steps of 20 cm⁻¹ from zero, the shares of the heat are 5, 26, 22, 20, 9, 7, 3, 1, 1 and 1%, with 4% above 200. By branch, counted from the lowest at each wavevector, the first 6 carry 16, 36, 26, 7, 6 and 1%, and the other 9 together 8%.", "These are the 8 modes with the largest shares of the heat on this mesh of 2,601 wavevectors, each with its number of equivalent wavevectors, its frequency, speed and lifetime, and their joint share: branch 3 at q = (1/17, 0, 0), ×6, 28 cm⁻¹, 5.1 km/s, 11 ps, 6.7%; branch 2 at q = (1/17, 1/17, 0), ×6, 28 cm⁻¹, 2.9 km/s, 23 ps, 3.6%; branch 2 at q = (1/17, 0, 0), ×6, 15 cm⁻¹, 2.8 km/s, 19 ps, 3.5%; branch 2 at q = (1/17, 0, 1/9), ×6, 23 cm⁻¹, 2.8 km/s, 14 ps, 2.4%; branch 3 at q = (0, 1/17, 1/9), ×6, 38 cm⁻¹, 4.8 km/s, 4.0 ps, 1.9%; branch 3 at q = (0, 0, 1/9), ×2, 28 cm⁻¹, 4.9 km/s, 7.1 ps, 1.6%; branch 3 at q = (1/17, 1/17, 0), ×6, 47 cm⁻¹, 4.6 km/s, 3.5 ps, 1.4%; branch 3 at q = (1/17, 1/17, 1/9), ×12, 52 cm⁻¹, 4.5 km/s, 1.9 ps, 1.4%. The modes nearest Γ also stand for the longer waves that the mesh misses, so their shares, and those of the lowest frequencies, depend on the mesh. The four-phonon rates are sampled at random, so the lifetime and share of a mode that is scattered mostly that way can be far off.", "It would be 21% higher without four-phonon scattering, the same with one isotope of each element, and the same by relaxation times. Tunnelling between modes gives 29% of it, or 0.29 W/(m K), which is left out of the shares of the heat above. Our own correction for the longest sound waves, which phono3py's mesh samples poorly, gives 7% of the conductivity. In grains of 100 nm, whose walls scatter every phonon, it is 0.90 W/(m K), or 92% as much. That includes 0.29 W/(m K) of tunnelling, which was calculated again with the walls' scattering added to the modes' widths. Of the heat in those grains, tunnelling aside, half is carried below 61 cm⁻¹ and nine tenths below 135, and the lowest three branches carry 75%. With tunnelling, the conductivity within such a grain is 1.02 W/(m K) along a, 1.02 along b and 0.66 along c. Tunnelling isn't calculated again for the mean values without four-phonon scattering and with one isotope of each element, but is held at 0.29 W/(m K).", "By the fitted force constants, the lowest optical mode at Γ is 93 cm⁻¹, moving the atoms mostly perpendicular to c, with 66% of its kinetic energy on As (34% on As2 and 32% on As1), 18% on Mg (11% on Mg2) and 15% on Zn; and the lowest mode of the waves that double the cell, at A, is 45 cm⁻¹, moving the atoms mostly perpendicular to c, with 63% of its kinetic energy on As (38% on As2 and 26% on As1), 19% on Zn and 17% on Mg (12% on Mg1). A mode can be low because its atoms are heavy, so these shares needn't show which atom is held most loosely.", "At 600 K its phonons are strongly damped. Heat then also shifts their frequencies, which is left out, and can change the value by a third or more.", "A separate calculation of its harmonic spectrum, by frozen waves, found no imaginary mode at its own wavevectors.", "The remaining notes are on the crystal's structure and ground state.", "At its size, the gap in r²SCAN is typically 20 to 40% too narrow, by our tests, and can be under half the real one."]}, "run_times": {"this_property": ["Drawing of randomly displaced supercells: 1 s on 4 vCPUs (Intel Xeon).", "r²SCAN single point, 164 runs: from 5 s (20 atoms, 12 k-points) to 2.0 min (25 atoms, 18 k-points) on 4 vCPUs, summing to 51 min.", "r²SCAN single point, 6 runs (30 atoms, 18 k-points): 7 to 20 s each on 16 vCPUs, summing to 79 s.", "r²SCAN DFPT permittivity and Born charges with their ground state (5 atoms, 288 k-points, 1,536-point k-mesh for the density and further k-points of its own for the field's response): 3.2 min on 4 vCPUs (Intel Xeon Platinum 8488C).", "phono3py and FourPhonon, phonon Boltzmann transport with three-phonon scattering and randomly sampled four-phonon processes, after a fit of force constants to given forces (5 atoms, 2,601 three-phonon q-points): 3.6 min on 16 vCPUs (AMD EPYC).", "Together these used 5.0 vCPU-hours."]}}